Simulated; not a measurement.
{"title": "The resistivity that dilute N adds to W5Si3", "method": "Plane-wave PAW DFT in our DFT code, at 570 eV with a Fermi–Dirac smearing of 0.1 eV. In a small cell of 64 sites, r²SCAN relaxed each defect from one or more shaken starts with no symmetry, and the lowest end was searched for lower electronic and magnetic states in each functional but LAK, which is run without spin, and only where r²SCAN finds no moment. A moment that gains under 0.01 eV is dropped. That form, and up to two within 0.2 eV of it, were then relaxed with their symmetry held in a large cell of 192 sites at the crystal's own lattice, which chose between them. The resistivity is that of a lone defect in the infinite metal, to all orders in the large cell's self-consistent potential (on 4×4×4 k-points), and is averaged over its equivalent sites and orientations. One at.% is one defect for each 100 of the crystal's atoms. At the Si site 4a, the Si site 8h and the W site 16k, a separate search in that small cell began with the guest in holes beside the empty site, or in the place of an unlike neighbour that had moved onto it. A few of its lowest new ends were further starts, and were ranked in the large cell too. One is taken if it's lower by about 0.02 eV or more. At the Si site 8h, a lower form of another sort, with the guest well off that site or a host atom off its own, is given separately, as a pair. Its gain is from the final runs, while the energies of the next lowest ends are the relaxations', so the two can differ. PBEsol, RPBE and LAK take the same structure, scaled to their own volume of the crystal. It's the cold, dilute limit, with no phonons, clusters or Kondo effect, and with no spin–orbit coupling unless that is named.", "our tests": "In our r²SCAN tests on about ten symmetric defects in six good metals, a denser mesh or a smearing of 0.04 eV changed the resistivity by at most 2%, and a cell of half the size by at most 4% (or 5% for one very weak scatterer). On 28 impurities' places, about twice as many fresh starts of the same kinds found nothing lower by more than about 0.01 eV, but other kinds of start often did. The functionals' spread is no bound on the error. Every guest between the sites also had a separate search, which began with it in a host atom's place. That found a lower form for about one in twelve, all in compounds, and their records give that form or tell of it. About half of all the guests between the sites also had a wider search in VASP, which led to a form lower than ours for about 4% of them, so some of the rest probably have one too. Where H, B, C, N, O, F, P, S, Cl or Ar stands for a host atom, it was also searched from farther off that site. That found a lower form or pair at about one site in five, as their records say. Other guests had that search only in a few roomy hosts. About 600 of the searched sites also had a wider search in VASP, which led to a still lower form or pair at about 4% of them, so some of the rest probably have one too.", "lab check": "This method passed its lab check on elemental metals. The main method differed from the measured residual resistivities of 67 solutes and vacancies, in 12 elemental metals, by 30% on average, where our limit for passing is 35%. The 6 vacancies were off by a factor of 1.6 on average (5 too high), and the 12 solutes in cobalt by a factor of 1.6 on average (11 too low). The worst was a magnetic solute, too low by a factor of 4.9 in r²SCAN, but within a quarter in three other functionals. The main method differed from 6 less certain values, among them Ru's only two, by a factor of 2.3 on average. We found no measurement for Rh, Ir or a compound.", "host": {"formula": "W5Si3", "structure": "W5Si3 type", "space group": "I4/mcm (140)", "a, b and c in r²SCAN, Å": [9.617, 9.617, 4.944]}, "defects": [{"defect": "N between the sites", "the added resistivity in the dilute limit, in µΩ·cm per at.%, as a mean over directions": {"r²SCAN": 39.9, "PBEsol": 38.7, "RPBE": 40.8, "LAK": 43.1}, "the methods' range, as % of their mean": 11, "that resistivity along each axis, in r²SCAN": {"a": 38.8, "c": 42.1}, "that resistivity from the small cell, in r²SCAN": {"relaxed": 38.2, "relaxed, with spin–orbit coupling": 49.7}, "the relaxed defect, in r²SCAN": {"nearest atoms' distances from it, Å (and those of their sites in the perfect crystal)": ["2 Si at 1.85 (1.67)", "4 W at 2.16 (2.10)"], "largest move of a host atom, Å": 0.2, "swelling of the crystal at a fixed number of sites, Å³, from the stress": 5.4, "Bader charge, e": -2.13}, "search": {"starts": 7, "of which ended in this form": 3, "next lowest ends, in r²SCAN": [{"eV higher, in the large cell": 0.15, "nearest atoms": {"Si": 1, "W": 4}, "shortest distance, Å": 1.75}, {"eV higher, in the large cell": 0.15, "nearest atoms": {"Si": 1, "W": 3}, "shortest distance, Å": 1.72}, {"eV higher, in the small cell": 0.6, "nearest atoms": {"Si": 2, "W": 3}, "shortest distance, Å": 1.86}]}, "doubts": ["Some of these results are doubtful; see the notes after them."], "notes_on_the_results": {"doubts": ["Spin–orbit coupling, which these values lack, raises the small cell's by 30%."]}}, {"defect": "N bound to a vacancy on the Si site 4a", "the added resistivity in the dilute limit, in µΩ·cm per at.%, as a mean over directions": {"r²SCAN": 52.8, "PBEsol": 52.5, "RPBE": 53.0, "LAK": 53.1}, "the methods' range, as % of their mean": 1, "that resistivity along each axis, in r²SCAN": {"a": 47.7, "c": 62.9}, "that resistivity from the small cell, in r²SCAN": {"relaxed": 52.3, "with the host's atoms left on their sites": 26.8, "relaxed, with spin–orbit coupling": 63.3}, "the relaxed defect, in r²SCAN": {"nearest atoms' distances from it, Å (and those of their sites in the perfect crystal)": ["2 W at 2.00 (1.81)", "2 W at 2.06 (2.39)"], "largest move of a host atom, Å": 0.33, "distance from the site's middle, Å": 1.18, "swelling of the crystal at a fixed number of sites, Å³, from the stress": 0.9, "Bader charge, e": -1.41}, "search": {"starts": 7, "of which ended in this form": 4, "next lowest ends, in r²SCAN": [{"eV higher, in the large cell": 0.05, "nearest atoms": {"Si": 1, "W": 4}, "shortest distance, Å": 1.75}, {"eV higher, in the small cell": 0.45, "nearest atoms": {"W": 4}, "shortest distance, Å": 1.97}]}, "doubts": ["Some of these results are doubtful; see the notes after them."], "notes_on_the_results": {"doubts": ["Spin–orbit coupling, which these values lack, raises the small cell's by 21%."]}}, {"defect": "N bound to a vacancy on the Si site 8h", "the added resistivity in the dilute limit, in µΩ·cm per at.%, as a mean over directions": {"r²SCAN": 50.7, "PBEsol": 50.4, "RPBE": 50.8, "LAK": 49.7}, "the methods' range, as % of their mean": 2, "that resistivity along each axis, in r²SCAN": {"a": 48.8, "c": 54.4}, "that resistivity from the small cell, in r²SCAN": {"relaxed": 51.1, "with the host's atoms left on their sites": 30.1, "relaxed, with spin–orbit coupling": 63.3}, "the relaxed defect, in r²SCAN": {"nearest atoms' distances from it, Å (and those of their sites in the perfect crystal)": ["1 W at 2.01 (2.01)", "1 W at 2.06 (1.95)", "1 W at 2.06 (2.41)", "1 W at 2.08 (2.37)"], "largest move of a host atom, Å": 0.37, "distance from the site's middle, Å": 0.95, "swelling of the crystal at a fixed number of sites, Å³, from the stress": -0.7, "Bader charge, e": -1.39}, "search": {"starts": 7, "of which ended in this form": 3, "next lowest ends, in r²SCAN": [{"eV higher, in the large cell": 0.03, "nearest atoms": {"W": 5}, "shortest distance, Å": 2.03}, {"eV higher, in the small cell": 0.3, "nearest atoms": {"W": 4}, "shortest distance, Å": 2.0}, {"eV higher, in the small cell": 0.62, "nearest atoms": {"Si": 1, "W": 5}, "shortest distance, Å": 1.86}]}, "doubts": ["Some of these results are doubtful; see the notes after them."], "notes_on_the_results": {"doubts": ["Spin–orbit coupling, which these values lack, raises the small cell's by 24%.", "In r²SCAN it's only metastable, since the same atoms are 0.77 eV lower as a pair: N at a vacancy of W, near W on the Si site 8h.", "Another form lies within 0.04 eV, and may be the real one."]}}, {"defect": "N in a hole 2.1 Å from a vacancy on the W site 16k", "the added resistivity in the dilute limit, in µΩ·cm per at.%, as a mean over directions": {"r²SCAN": 59.8, "PBEsol": 60.2, "RPBE": 61.2, "LAK": 59.6}, "the methods' range, as % of their mean": 3, "that resistivity along each axis, in r²SCAN": {"a": 59.1, "c": 61.0}, "that resistivity from the small cell, in r²SCAN": {"relaxed": 61.1, "with the host's atoms left on their sites": 62.4, "relaxed, with spin–orbit coupling": 77.6}, "the relaxed defect, in r²SCAN": {"nearest atoms' distances from it, Å (and those of their sites in the perfect crystal)": ["1 Si at 1.78 (1.61)", "1 Si at 1.80 (1.72)", "1 W at 2.14 (2.09)", "1 W at 2.15 (2.14)", "1 W at 2.16 (2.12)"], "largest move of a host atom, Å": 0.21, "distance from the site's middle, Å": 2.06, "swelling of the crystal at a fixed number of sites, Å³, from the stress": 1.3, "Bader charge, e": -2.13}, "search": {"starts": 11, "of which ended in this form": 1, "next lowest ends, in r²SCAN": [{"eV higher, in the large cell": 0.16, "nearest atoms": {"Si": 1, "W": 3}, "shortest distance, Å": 1.84}, {"eV higher, in the large cell": 0.17, "nearest atoms": {"W": 3}, "shortest distance, Å": 1.91}, {"eV higher, in the small cell": 0.61, "nearest atoms": {"Si": 1, "W": 3}, "shortest distance, Å": 1.83}]}, "doubts": ["Some of these results are doubtful; see the notes after them."], "notes_on_the_results": {"doubts": ["Spin–orbit coupling, which these values lack, raises the small cell's by 27%."]}}, {"defect": "N bound to a vacancy on the W site 4b", "the added resistivity in the dilute limit, in µΩ·cm per at.%, as a mean over directions": {"r²SCAN": 58.9, "PBEsol": 56.8, "RPBE": 58.7, "LAK": 59.3}, "the methods' range, as % of their mean": 4, "that resistivity along each axis, in r²SCAN": {"a": 52.6, "c": 71.7}, "that resistivity from the small cell, in r²SCAN": {"relaxed": 59.1, "with the host's atoms left on their sites": 45.3, "relaxed, with spin–orbit coupling": 72.7}, "the relaxed defect, in r²SCAN": {"nearest atoms' distances from it, Å (and those of their sites in the perfect crystal)": ["1 Si at 1.84 (2.01)", "2 W at 2.03 (1.91)", "1 W at 2.07 (2.34)"], "largest move of a host atom, Å": 0.32, "distance from the site's middle, Å": 1.37, "swelling of the crystal at a fixed number of sites, Å³, from the stress": -3.6, "Bader charge, e": -1.65}, "search": {"starts": 6, "of which ended in this form": 3, "next lowest ends, in r²SCAN": [{"eV higher, in the small cell": 0.5, "nearest atoms": {"Si": 1, "W": 3}, "shortest distance, Å": 1.75}, {"eV higher, in the small cell": 1.34, "nearest atoms": {"Si": 2, "W": 3}, "shortest distance, Å": 1.93}]}, "doubts": ["Some of these results are doubtful; see the notes after them."], "notes_on_the_results": {"doubts": ["Its r²SCAN energy of formation is about 0.3 eV lower than in the small cell, and so may not have converged.", "Spin–orbit coupling, which these values lack, raises the small cell's by 23%."]}}], "lower pairs": [{"defect": "N at a vacancy of W, near W on the Si site 8h", "the added resistivity in the dilute limit, in µΩ·cm per at.%, as a mean over directions": {"r²SCAN": 89.7, "PBEsol": 86.6, "RPBE": 89.6, "LAK": 93.9}, "the methods' range, as % of their mean": 8, "its energy less that of N bound to a vacancy on the Si site 8h, which has the same atoms, eV": {"r²SCAN": -0.77, "PBEsol": -0.75, "RPBE": -0.84}, "that resistivity along each axis, in r²SCAN": {"a": 87.8, "c": 93.6}, "that resistivity from the small cell, in r²SCAN": {"relaxed": 88.1, "relaxed, with spin–orbit coupling": 104.0}, "the relaxed defect, in r²SCAN": {"nearest atoms' distances from it, Å (and those of their sites in the perfect crystal)": ["1 W at 1.95 (1.31)", "1 W at 2.01 (2.27)", "2 W at 2.06 (1.95)"], "largest move of a host atom, Å": 2.49, "distance from the site's middle, Å": 2.09, "its distance from the nearest site, which is W's, Å": 1.31, "host atoms that moved over 1 Å": ["W by 2.49 Å, to 0.14 Å from the nearest site, which is Si's"], "swelling of the crystal at a fixed number of sites, Å³, from the stress": 1.8, "Bader charge, e": -1.4}, "search": {"starts": 8, "of which ended in this form": 1, "next lowest ends, in r²SCAN": [{"eV higher, in the small cell": 0.76, "nearest atoms": {"W": 4}, "shortest distance, Å": 2.0}, {"eV higher, in the large cell": 0.77, "nearest atoms": {"W": 4}, "shortest distance, Å": 2.01}]}, "doubts": ["Some of these results are doubtful; see the notes after them."], "notes_on_the_results": {"doubts": ["Its r²SCAN energy of formation is about 0.4 eV lower than in the small cell, and so may not have converged.", "Spin–orbit coupling, which these values lack, raises the small cell's by 18%."]}}], "where it sits": {"about": "Each place's energy over the lowest one's, in eV, with any host atom that it replaces returned to the crystal. Vibrations are left out, and this doesn't say how much dissolves. Those of the lower pairs that have a displaced host atom are left out of all this, and can be the lowest near a bound. The energies depend on the host's chemical potentials, and are given at the two outer bounds, where one of its own point defects costs nothing. A compound that forms a second phase first can stop an eV or more short of either. A functional is left out if those defects lack it, or if in it they would form by themselves. A place that is lowest at both bounds is lowest at any composition, and otherwise these don't settle it. From the small cell to the large one, the difference between the host's two chemical potentials moves in r²SCAN by about 0.5 eV at the bound that is rich in Si, so these energies may not have converged.", "at the bound that is rich in W": {"between the sites": {"r²SCAN": 0.66, "PBEsol": 0.61, "RPBE": 0.81}, "bound to a vacancy on the Si site 4a": {"r²SCAN": 0.0, "PBEsol": 0.0, "RPBE": 0.0}, "bound to a vacancy on the Si site 8h": {"r²SCAN": 0.26, "PBEsol": 0.3, "RPBE": 0.33}, "in a hole 2.1 Å from a vacancy on the W site 16k": {"r²SCAN": 1.19, "PBEsol": 1.42, "RPBE": 1.25}, "bound to a vacancy on the W site 4b": {"r²SCAN": 0.59, "PBEsol": 0.66, "RPBE": 0.51}}, "at the bound that is rich in Si": {"between the sites": {"r²SCAN": 0.78, "PBEsol": 0.74, "RPBE": 0.83}, "bound to a vacancy on the Si site 4a": {"r²SCAN": 1.29, "PBEsol": 1.43, "RPBE": 0.89}, "bound to a vacancy on the Si site 8h": {"r²SCAN": 1.55, "PBEsol": 1.73, "RPBE": 1.22}, "in a hole 2.1 Å from a vacancy on the W site 16k": {"r²SCAN": 0.6, "PBEsol": 0.77, "RPBE": 0.74}, "bound to a vacancy on the W site 4b": {"r²SCAN": 0.0, "PBEsol": 0.0, "RPBE": 0.0}}, "halfway between those": {"between the sites": {"r²SCAN": 0.42, "PBEsol": 0.35, "RPBE": 0.56}, "bound to a vacancy on the Si site 4a": {"r²SCAN": 0.35, "PBEsol": 0.39, "RPBE": 0.19}, "bound to a vacancy on the Si site 8h": {"r²SCAN": 0.61, "PBEsol": 0.69, "RPBE": 0.52}, "in a hole 2.1 Å from a vacancy on the W site 16k": {"r²SCAN": 0.6, "PBEsol": 0.77, "RPBE": 0.74}, "bound to a vacancy on the W site 4b": {"r²SCAN": 0.0, "PBEsol": 0.0, "RPBE": 0.0}}}, "series": ["The resistivity of N between the sites in conductors for wiring", "The resistivity of foreign atoms between the sites of W5Si3", "The resistivity of N in place of an atom in conductors for wiring", "The resistivity of foreign atoms on the Si site 4a of W5Si3", "The resistivity of foreign atoms on the Si site 8h of W5Si3", "The resistivity of foreign atoms on the W site 16k of W5Si3", "The resistivity of foreign atoms on the W site 4b of W5Si3", "The resistivity of N paired with a vacancy or a displaced atom in conductors for wiring"], "structures, in r²SCAN": {"crystal": {"primitive vectors, Å": [[0.0, 0.0, -4.9441], [4.8084, -4.8084, -2.472], [-4.8084, -4.8084, 2.472]], "atoms, Å": ["Si 0 0 -3.7081", "Si 0 0 -1.236", "Si -1.6153 -6.4236 -2.472", "Si 1.6153 -6.4236 -4.9441", "Si -1.6153 -3.1931 0", "Si 1.6153 -3.1931 -2.472", "W -0.7242 -7.4662 0", "W 0.7242 -2.1505 -4.9441", "W 0 -4.8084 -1.236", "W 0 -4.8084 -3.7081", "W -2.6578 -4.0842 -2.472", "W 2.6578 -5.5325 -2.472", "W -0.7242 -2.1505 -2.472", "W -2.6578 -5.5325 0", "W 2.6578 -4.0842 -4.9441", "W 0.7242 -7.4662 -2.472"], "supercell, in primitive vectors": [[-1, 0, -2], [-1, 2, 0], [3, -1, -1]]}, "N between the sites": {"place in the crystal, Å": [-2.404, -2.404, 1.236], "nearest atoms, from there": ["N 0 0 0", "Si 0.839 -0.839 -1.424", "Si -0.839 0.839 1.424", "W -0.287 -1.758 1.227", "W 1.758 0.287 1.227", "W 0.287 1.758 -1.227", "W -1.758 -0.287 -1.227", "W 2.397 -2.397 -0.027", "W -2.397 2.397 0.027", "W -0.259 -3.146 -1.283", "W 0.259 3.146 1.283", "W 3.146 0.259 -1.283", "W -3.146 -0.259 1.283", "Si -2.421 -2.421 0", "Si 2.421 2.421 0", "Si 0.78 -0.78 3.688", "Si -0.78 0.78 -3.688", "W -0.242 -1.687 -3.719", "W 1.687 0.242 -3.719", "W 0.242 1.687 3.719", "W -1.687 -0.242 3.719", "W 2.393 -2.393 2.459", "W -2.393 2.393 -2.459", "Si 2.407 2.41 -2.485", "Si -2.407 -2.41 2.485", "Si -2.41 -2.407 -2.485", "Si 2.41 2.407 2.485"]}, "N bound to a vacancy on the Si site 4a": {"place in the crystal, Å": [0.0, 0.0, -3.708], "nearest atoms, from there": ["N 0.836 0.836 0", "W 1.929 -0.526 1.085", "W -0.526 1.929 -1.085", "Si -0.019 -0.077 -2.507", "Si -0.077 -0.019 2.507", "W -2.104 -0.711 -1.208", "W -0.711 -2.104 1.208", "W 0.687 -2.177 -1.256", "W -2.177 0.687 1.256", "W 0.743 2.183 1.479", "W 2.183 0.743 -1.479", "Si -3.111 1.613 -1.209", "Si 1.613 -3.111 1.209", "Si -1.604 3.153 1.18", "Si 3.153 -1.604 -1.18", "Si -1.622 -3.191 -1.208", "Si -3.191 -1.622 1.208", "Si 1.651 3.24 -1.336", "Si 3.24 1.651 1.336", "W -2.147 0.709 -3.731", "W 0.709 -2.147 3.731", "W 0.698 2.14 -3.766", "W 2.14 0.698 3.766", "W -0.733 -2.186 -3.759", "W -2.186 -0.733 3.759", "W -0.755 2.165 3.774", "W 2.165 -0.755 -3.774"]}, "N bound to a vacancy on the Si site 8h": {"place in the crystal, Å": [-1.615, -6.424, -2.472], "nearest atoms, from there": ["N 0.546 -0.416 0.657", "W -0.452 -2.119 0.079", "W 1.417 1.4 1.158", "W -1.021 2.321 -0.012", "W 2.32 -1.036 -0.055", "W -2.555 -0.534 0.017", "W 1.596 1.628 -1.274", "W -1.003 0.925 -2.46", "W 0.92 -1.021 -2.54", "W -1.093 0.95 2.546", "W 0.914 -1.135 2.55", "Si -1.55 -1.53 -2.409", "Si -1.595 -1.537 2.523", "Si 1.599 -3.171 -1.243", "Si -3.172 1.616 -1.238", "Si -3.182 1.626 1.238", "Si 1.638 -3.229 1.248", "Si -0.001 3.228 2.435", "Si 3.241 0.007 -2.486", "Si 3.228 -0.025 2.516", "Si 0.001 3.254 -2.498", "W 1.595 1.605 3.669", "W 0.901 4.259 0", "W 4.275 0.88 -0.021", "W 1.629 1.63 -3.729", "Si 3.191 3.174 0.091", "W -0.534 -3.878 -2.415"]}, "N in a hole 2.1 Å from a vacancy on the W site 16k": {"place of the site that lost its atom, Å": [-0.724, -7.466, 0.0], "nearest atoms, from there": ["N -1.674 0.229 -1.177", "Si 2.143 0.96 -0.026", "Si 0.681 -2.044 1.212", "Si 0.689 -2.051 -1.2", "Si -2.451 -0.626 0.172", "Si -0.868 1.022 2.379", "W -1.924 2.017 -0.035", "Si -0.793 1.078 -2.503", "W 1.446 -0.007 2.524", "W 1.493 -0.014 -2.565", "W 0.693 2.65 1.216", "W 0.724 2.716 -1.26", "W 2.851 -1.403 -0.003", "W -1.4 -1.495 -2.442", "W -1.435 -1.458 2.489", "W -1.426 -2.914 0.044", "W -3.328 0.485 2.439", "W -3.408 0.537 -2.411", "Si 0.726 -2.155 3.709", "Si 0.722 -2.155 -3.71", "Si -0.891 4.305 0", "W 1.447 -4.283 0.004", "W 3.375 1.93 2.478", "W 0.705 2.657 3.701", "W 3.384 1.948 -2.477", "W -1.937 3.385 2.489", "Si 3.912 -0.537 2.46", "W -4.086 -2.158 -1.209", "W -4.815 0.499 0.048"]}, "N bound to a vacancy on the W site 4b": {"place in the crystal, Å": [0.0, -4.808, -1.236], "nearest atoms, from there": ["N 0.9 0.9 0.504", "W 0.023 0.023 2.156", "W -0.033 -0.033 -2.3", "Si 1.499 1.499 -1.129", "Si -1.566 -1.566 -1.003", "Si -1.633 1.602 1.013", "Si 1.602 -1.633 1.013", "W -0.706 -2.662 1.238", "W -2.662 -0.706 1.238", "W -2.649 0.709 -1.266", "W 0.709 -2.649 -1.266", "W 2.709 -0.77 -1.309", "W -0.77 2.709 -1.309", "W 0.673 2.745 1.322", "W 2.745 0.673 1.322", "Si -1.595 -1.595 3.615", "Si 1.599 1.599 3.659", "Si -1.614 1.598 -3.668", "Si 1.598 -1.614 -3.668", "W -2.648 0.727 3.696", "W 0.727 -2.648 3.696", "W 2.675 -0.726 3.704", "W -0.726 2.675 3.704", "W 0.731 2.659 -3.718", "W 2.659 0.731 -3.718", "W -0.755 -2.669 -3.711", "W -2.669 -0.755 -3.711"]}, "N at a vacancy of W, near W on the Si site 8h": {"place of the site that lost its atom, Å": [-1.615, -6.424, -2.472], "nearest atoms, from there": ["W 0.039 0.039 0.131", "N 0.774 0.774 1.781", "W 1.66 1.66 -1.057", "W -2.539 -0.519 0.008", "W -0.519 -2.539 0.008", "W -1.124 2.453 -0.068", "W 2.453 -1.124 -0.068", "W 0.911 -1.061 -2.435", "W -1.061 0.911 -2.435", "W 0.952 -1.134 2.525", "W -1.134 0.952 2.525", "Si -1.556 -1.556 -2.368", "Si -1.56 -1.56 2.407", "Si 1.638 -3.224 1.244", "Si -3.224 1.638 1.244", "Si 1.621 -3.236 -1.252", "Si -3.236 1.621 -1.252", "Si 0.007 3.267 2.267", "Si 3.267 0.007 2.267", "Si 0.011 3.235 -2.426", "Si 3.235 0.011 -2.426", "W 1.617 1.617 3.405", "W 1.615 1.615 -3.591", "W 4.267 0.905 -0.017", "W 0.905 4.267 -0.017", "Si 3.183 3.183 0.259", "Si 0.016 0.016 4.864"]}}, "run_times": ["r²SCAN relaxation of the perfect crystal in our DFT code (16 atoms): 97 s on 8 vCPUs (Intel Xeon).", "r²SCAN relaxations from several starts, without symmetry, in our DFT code, 8 runs (64 to 65 atoms): 419 to 12,280 s each on 16 vCPUs (AMD EPYC, Intel Xeon).", "r²SCAN relaxation in our DFT code, 7 runs (192 to 193 atoms): 330 to 1,152 s each on 16 vCPUs (AMD EPYC, AMD EPYC 9755, Intel Xeon, Intel Xeon Platinum 8488C).", "r²SCAN relaxation in our DFT code, in which at least one calculation stopped for want of memory, 5 runs: 715 to 2,202 s each on 16 vCPUs (AMD EPYC, Intel Xeon, Intel Xeon 6975P-C).", "r²SCAN relaxation in our DFT code, 5 runs (192 to 193 atoms): 27 to 32 s each on one H100.", "r²SCAN search for lower electronic states in our DFT code, 6 runs (64 to 65 atoms): 366 to 983 s each on 16 vCPUs (AMD EPYC, Intel Xeon 6975P-C).", "PBEsol stresses of the perfect crystal, for its volume, in our DFT code (16 atoms): 224 s on 8 vCPUs (Intel Xeon).", "PBEsol search for lower electronic states in our DFT code, 6 runs (64 to 65 atoms): 158 to 1,047 s each on 16 vCPUs (AMD EPYC, Intel Xeon, Intel Xeon Platinum 8488C).", "RPBE stresses of the perfect crystal, for its volume, in our DFT code (16 atoms): 224 s on 8 vCPUs (Intel Xeon).", "RPBE search for lower electronic states in our DFT code, 6 runs (64 to 65 atoms): 180 to 1,006 s each on 16 vCPUs (AMD EPYC, Intel Xeon, Intel Xeon Platinum 8488C).", "r²SCAN residual resistivity in our DFT code, 11 runs (64 to 193 atoms): 232 to 1,475 s each on 16 vCPUs (AMD EPYC, AMD EPYC 9755, Intel Xeon, Intel Xeon Platinum 8488C).", "PBEsol residual resistivity in our DFT code (193 atoms): 502 s on 16 vCPUs (AMD EPYC).", "RPBE residual resistivity in our DFT code (193 atoms): 451 s on 16 vCPUs (AMD EPYC 9R45).", "LAK stresses of the perfect crystal, for its volume, in our DFT code (16 atoms): 201 s on 8 vCPUs (AMD EPYC).", "LAK residual resistivity in our DFT code, in which at least one calculation stopped for want of memory, 6 runs: 85 to 484 s each on 16 vCPUs (AMD EPYC, AMD EPYC 9755, Intel Xeon, Intel Xeon 6975P-C).", "LAK residual resistivity in our DFT code, 6 runs (192 to 193 atoms): 37 to 55 s each on one H100.", "r²SCAN+SOC residual resistivity in our DFT code (65 atoms): 902 s on 16 vCPUs (AMD EPYC).", "r²SCAN single point on the perfect supercell in our DFT code, 2 runs (64 to 192 atoms): 29 to 98 s each on 16 vCPUs (AMD EPYC).", "PBEsol single point on the perfect supercell in our DFT code (192 atoms): 72 s on 16 vCPUs (AMD EPYC).", "RPBE single point on the perfect supercell in our DFT code (192 atoms): 87 s on 16 vCPUs (AMD EPYC).", "r²SCAN stresses of the perfect crystal, for its volume, in our DFT code (16 atoms): 210 s on 8 vCPUs (AMD EPYC).", "r²SCAN residual resistivity in our DFT code, in which at least one calculation stopped for want of memory, 5 runs: 141 to 713 s each on 16 vCPUs (AMD EPYC, AMD EPYC 9R45, Intel Xeon, Intel Xeon 6975P-C).", "r²SCAN residual resistivity in our DFT code, 5 runs (192 atoms): 40 to 53 s each on one H100.", "PBEsol residual resistivity in our DFT code, in which at least one calculation stopped for want of memory, 5 runs: 79 to 680 s each on 16 vCPUs (AMD EPYC, Intel Xeon, Intel Xeon 6975P-C).", "PBEsol residual resistivity in our DFT code, 5 runs (192 atoms): 31 to 46 s each on one H100.", "RPBE residual resistivity in our DFT code, in which at least one calculation stopped for want of memory, 5 runs: 95 to 425 s each on 16 vCPUs (AMD EPYC, Intel Xeon, Intel Xeon 6975P-C).", "RPBE residual resistivity in our DFT code, 5 runs (192 atoms): 36 to 50 s each on one H100.", "r²SCAN+SOC residual resistivity in our DFT code, in which at least one calculation stopped for want of memory, 5 runs: 108 to 2,219 s each on 16 vCPUs (AMD EPYC, Intel Xeon).", "r²SCAN+SOC residual resistivity in our DFT code, 5 runs (64 atoms): 62 to 76 s each on one H100."]}